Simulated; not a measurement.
{"formula": "WTe2", "space_group": "Pmn2_1", "property": "plasma frequency and Fermi velocity", "method": {"name": "r²SCAN+rVV10", "program": "The DFT code and BoltzTraP2 26.3.1", "known_error": "In our tests on 28 metals, its plasma frequencies missed the measured ones by 13% in the median and were mostly too high, most of all in the magnets Fe and FeSn, at 1.7 and 2.6 times the measured."}, "notes": ["BoltzTraP2 interpolated the bands from 1995 irreducible k-points. The sums over the Fermi surface are at 300 K, without spin–orbit coupling. The plasma frequency is Drude's, unscreened. All electrons are taken to have one mean free path λ, which isn't calculated. Correlations that make electrons heavier are left out."], "caution": "Some of these results are doubtful; see the notes after them.", "values": {"plasma_frequency_eV": 0.87, "rms_fermi_velocity_1e5_m_per_s": 2.43, "resistivity_times_mean_free_path_1e-16_ohm_m2": 177, "lowest_plasma_frequency_eV": 0.55, "highest_plasma_frequency_eV": 1.03, "resistivity_times_mean_free_path_along_best_axis_1e-16_ohm_m2": 138, "resistivity_times_mean_free_path_along_worst_axis_1e-16_ohm_m2": 403}, "structure": {"cell": {"a": 3.5, "b": 6.278, "c": 14.379}, "sites": [["W", "2a", 0, 0.0565, 0], ["W", "2a", 0, 0.5882, 0.4852], ["Te", "2a", 0, 0.1921, 0.3914], ["Te", "2a", 0, 0.3144, 0.8481], ["Te", "2a", 0, 0.6603, 0.0938], ["Te", "2a", 0, 0.8453, 0.6372]], "relaxed_in": "r²SCAN+rVV10", "starting_structure": "a calculated one from the Materials Project"}, "ground_state": {"method": "r²SCAN+rVV10", "program": "dft", "energy_above_hull_meV_per_atom": 0, "magnetic_order": "none"}, "notes_on_the_results": {"notes": ["The plasma frequency is 1.03 eV along a, 0.95 along b and 0.55 along c, with a root mean square of 0.87.", "The resistivity times λ is 138 × 10⁻¹⁶ Ω m² along b, 139 along a and 403 along c, with a harmonic mean of 177.", "In this method it has few carriers, whose number rests on a slight overlap of the bands, so these figures are only rough.", "The remaining notes are on the crystal's structure and ground state.", "The ground state's bands, in r²SCAN+rVV10, touch or overlap only slightly, and that functional can close a real gap."]}, "run_times": {"this_property": ["r²SCAN+rVV10 single point with band energies, 10 runs (12 atoms, 144 k-points): from 21 s (bands at 60 k-points) to 5.1 min (bands at 998 k-points) on 16 vCPUs, summing to 20 min.", "BoltzTraP2, band interpolation and Boltzmann transport, 5 runs (12 atoms, 6 bands): from 2 s (60 irreducible k-points) to 20 s (1,995 irreducible k-points) on 4 vCPUs (Intel Xeon), summing to 31 s.", "Together these used 5.4 vCPU-hours."]}}